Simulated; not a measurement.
{"series": "The resistance that guests add to the Σ19 (116)[1-10] symmetric tilt boundary of Mo (bcc)", "what_changes": "the guest", "about": "These values are gathered from the members' own records, and the series may have further members that aren't given here. A pair of members is compared in the methods that have both. The methods disagree on it if two put it in opposite orders, each by more than any stated margin, and it's otherwise too close to tell if one is within that margin. Signs are counted likewise. A percentage is null where the mean size is within the margin. Agreement between methods doesn't show that they're right.", "quantities": [{"quantity": "the added specific resistance at 1.63 guests per nm², in fΩ m²", "methods_and_checks": [{"for": ["Ag", "Al", "B", "C", "Cl", "Cu", "F", "H", "Mg", "N", "Ni", "O", "P", "Ru", "S", "Sc", "Si", "Sn", "Ta", "Ti", "W", "Zn"], "about": "Landauer transmission from plane-wave DFT, in r²SCAN, PBEsol and LAK (the meta-GGA of Lebeda, Aschebrock and Kümmel), across one flat, ordered boundary that r²SCAN relaxed from potentials' proposals. The resistance leaves out the perfect crystals' ballistic one. We found no usable measurement of what a known amount of an impurity adds to a boundary's resistance. On elemental metals' clean boundaries this method missed its lab check, as in earlier studies, since real polycrystals resisted up to several times as much. The guests are an ordered array, relaxed from the lowest site that a dilute search found."}, {"for": ["Mn"], "about": "The resistance leaves out the perfect crystals' ballistic one. We found no usable measurement of what a known amount of an impurity adds to a boundary's resistance. On elemental metals' clean boundaries this method missed its lab check, as in earlier studies, since real polycrystals resisted up to several times as much. The guests are an ordered array, relaxed from the lowest site that a dilute search found."}], "members": [{"member": "Ag", "note": "The clean boundary has 0.851 fΩ m² in r²SCAN. In r²SCAN and PBEsol and LAK this cell or the clean one lacks the second, refined self-consistent run, so their difference is less sure.", "r²SCAN": 0.041, "PBEsol": 0.045, "LAK": 0.032}, {"member": "Al", "note": "The clean boundary has 0.851 fΩ m² in r²SCAN. In r²SCAN and PBEsol and LAK this cell or the clean one lacks the second, refined self-consistent run, so their difference is less sure.", "r²SCAN": 0.065, "PBEsol": 0.064, "LAK": 0.058}, {"member": "B", "note": "The clean boundary has 0.851 fΩ m² in r²SCAN. In r²SCAN and PBEsol and LAK this cell or the clean one lacks the second, refined self-consistent run, so their difference is less sure.", "r²SCAN": -0.059, "PBEsol": -0.057, "LAK": -0.065}, {"member": "C", "note": "The clean boundary has 0.851 fΩ m² in r²SCAN. In r²SCAN and PBEsol and LAK this cell or the clean one lacks the second, refined self-consistent run, so their difference is less sure.", "r²SCAN": -0.087, "PBEsol": -0.088, "LAK": -0.092}, {"member": "Cl", "note": "The clean boundary has 0.851 fΩ m² in r²SCAN. In r²SCAN and PBEsol and LAK this cell or the clean one lacks the second, refined self-consistent run, so their difference is less sure.", "r²SCAN": 0.079, "PBEsol": 0.067, "LAK": 0.086}, {"member": "Cu", "note": "The clean boundary has 0.851 fΩ m² in r²SCAN. In r²SCAN and PBEsol and LAK this cell or the clean one lacks the second, refined self-consistent run, so their difference is less sure.", "r²SCAN": -0.049, "PBEsol": -0.042, "LAK": -0.064}, {"member": "F", "note": "The clean boundary has 0.851 fΩ m² in r²SCAN. In r²SCAN and PBEsol and LAK this cell or the clean one lacks the second, refined self-consistent run, so their difference is less sure.", "r²SCAN": 0.119, "PBEsol": 0.102, "LAK": 0.132}, {"member": "H", "note": "The clean boundary has 0.851 fΩ m² in r²SCAN. In r²SCAN and PBEsol and LAK this cell or the clean one lacks the second, refined self-consistent run, so their difference is less sure.", "r²SCAN": -0.016, "PBEsol": -0.01, "LAK": -0.026}, {"member": "Mg", "note": "The clean boundary has 0.851 fΩ m² in r²SCAN. In r²SCAN and PBEsol and LAK this cell or the clean one lacks the second, refined self-consistent run, so their difference is less sure.", "r²SCAN": 0.031, "PBEsol": 0.042, "LAK": 0.013}, {"member": "Mn", "r²SCAN": -0.031, "PBEsol": -0.061, "LDA": -0.061}, {"member": "N", "note": "The clean boundary has 0.851 fΩ m² in r²SCAN. In r²SCAN and PBEsol and LAK this cell or the clean one lacks the second, refined self-consistent run, so their difference is less sure.", "r²SCAN": -0.105, "PBEsol": -0.108, "LAK": -0.103}, {"member": "Ni", "note": "The clean boundary has 0.851 fΩ m² in r²SCAN. In r²SCAN and PBEsol and LAK this cell or the clean one lacks the second, refined self-consistent run, so their difference is less sure.", "r²SCAN": -0.086, "PBEsol": -0.08, "LAK": -0.099}, {"member": "O", "note": "The clean boundary has 0.851 fΩ m² in r²SCAN. In r²SCAN and PBEsol and LAK this cell or the clean one lacks the second, refined self-consistent run, so their difference is less sure.", "r²SCAN": 0.085, "PBEsol": 0.091, "LAK": 0.071}, {"member": "P", "note": "The clean boundary has 0.851 fΩ m² in r²SCAN. In r²SCAN and PBEsol and LAK this cell or the clean one lacks the second, refined self-consistent run, so their difference is less sure.", "r²SCAN": 0.053, "PBEsol": 0.046, "LAK": 0.05}, {"member": "Ru", "note": "The clean boundary has 0.851 fΩ m² in r²SCAN. In r²SCAN and PBEsol and LAK this cell or the clean one lacks the second, refined self-consistent run, so their difference is less sure.", "r²SCAN": 0.085, "PBEsol": 0.084, "LAK": 0.076}, {"member": "S", "note": "The clean boundary has 0.851 fΩ m² in r²SCAN. In r²SCAN and PBEsol and LAK this cell or the clean one lacks the second, refined self-consistent run, so their difference is less sure.", "r²SCAN": 0.07, "PBEsol": 0.061, "LAK": 0.079}, {"member": "Sc", "note": "The clean boundary has 0.851 fΩ m² in r²SCAN. In r²SCAN and PBEsol and LAK this cell or the clean one lacks the second, refined self-consistent run, so their difference is less sure.", "r²SCAN": 0.052, "PBEsol": 0.041, "LAK": 0.058}, {"member": "Si", "note": "The clean boundary has 0.851 fΩ m² in r²SCAN. In r²SCAN and PBEsol and LAK this cell or the clean one lacks the second, refined self-consistent run, so their difference is less sure.", "r²SCAN": 0.043, "PBEsol": 0.04, "LAK": 0.038}, {"member": "Sn", "note": "The clean boundary has 0.851 fΩ m² in r²SCAN. In r²SCAN and PBEsol and LAK this cell or the clean one lacks the second, refined self-consistent run, so their difference is less sure.", "r²SCAN": 0.034, "PBEsol": 0.043, "LAK": 0.022}, {"member": "Ta", "note": "The clean boundary has 0.851 fΩ m² in r²SCAN. In r²SCAN and PBEsol and LAK this cell or the clean one lacks the second, refined self-consistent run, so their difference is less sure.", "r²SCAN": -0.033, "PBEsol": -0.035, "LAK": -0.038}, {"member": "Ti", "note": "The clean boundary has 0.851 fΩ m² in r²SCAN. In r²SCAN and PBEsol and LAK this cell or the clean one lacks the second, refined self-consistent run, so their difference is less sure.", "r²SCAN": -0.014, "PBEsol": -0.013, "LAK": -0.024}, {"member": "W", "note": "The clean boundary has 0.851 fΩ m² in r²SCAN. In r²SCAN the guest hardly binds to this boundary, if at all, so it wouldn't gather there. Its site lies 3.8 Å from the plane, inside a grain. In r²SCAN and PBEsol and LAK this cell or the clean one lacks the second, refined self-consistent run, so their difference is less sure.", "r²SCAN": 0.017, "PBEsol": 0.016, "LAK": 0.016}, {"member": "Zn", "note": "The clean boundary has 0.851 fΩ m² in r²SCAN. In r²SCAN and PBEsol and LAK this cell or the clean one lacks the second, refined self-consistent run, so their difference is less sure.", "r²SCAN": 0.016, "PBEsol": 0.022, "LAK": 0.001}], "agreement": {"margin": 0.026, "PBEsol against r²SCAN": {"on_each_member's_sign": {"agree": 19, "disagree": 0, "too_close_to_tell": 4}, "on_each_pair's_order": {"agree": 180, "disagree": 0, "too_close_to_tell": 73}, "mean_difference": -0.00174, "mean_absolute_difference_as_percent_of_the_mean_size": 12.3, "mean_absolute_difference_in_changes_between_members_as_percent_of_their_mean_size": 14.1}, "LAK against r²SCAN": {"on_each_member's_sign": {"agree": 16, "disagree": 0, "too_close_to_tell": 6}, "on_each_pair's_order": {"agree": 177, "disagree": 0, "too_close_to_tell": 54}, "mean_difference": -0.00545, "mean_absolute_difference_as_percent_of_the_mean_size": 15.7, "mean_absolute_difference_in_changes_between_members_as_percent_of_their_mean_size": 13.2}}}, {"quantity": "the added specific resistance at 3.27 guests per nm², in fΩ m²", "methods_and_checks": [{"for": ["Ag", "Al", "B", "C", "Cl", "Cu", "F", "H", "Mg", "N", "Ni", "O", "P", "S", "Si", "Sn", "Ta", "Ti", "W", "Zn"], "about": "Landauer transmission from plane-wave DFT, in r²SCAN, PBEsol and LAK (the meta-GGA of Lebeda, Aschebrock and Kümmel), across one flat, ordered boundary that r²SCAN relaxed from potentials' proposals. The resistance leaves out the perfect crystals' ballistic one. We found no usable measurement of what a known amount of an impurity adds to a boundary's resistance. On elemental metals' clean boundaries this method missed its lab check, as in earlier studies, since real polycrystals resisted up to several times as much. The guests are an ordered array, relaxed from the lowest site that a dilute search found."}, {"for": ["Mn"], "about": "The resistance leaves out the perfect crystals' ballistic one. We found no usable measurement of what a known amount of an impurity adds to a boundary's resistance. On elemental metals' clean boundaries this method missed its lab check, as in earlier studies, since real polycrystals resisted up to several times as much. The guests are an ordered array, relaxed from the lowest site that a dilute search found."}], "members": [{"member": "Ag", "note": "The clean boundary has 0.851 fΩ m² in r²SCAN. In r²SCAN and PBEsol and LAK this cell or the clean one lacks the second, refined self-consistent run, so their difference is less sure.", "r²SCAN": 0.084, "PBEsol": 0.106, "LAK": 0.061}, {"member": "Al", "note": "The clean boundary has 0.851 fΩ m² in r²SCAN. In r²SCAN and PBEsol and LAK this cell or the clean one lacks the second, refined self-consistent run, so their difference is less sure.", "r²SCAN": 0.05, "PBEsol": 0.052, "LAK": 0.047}, {"member": "B", "note": "The clean boundary has 0.851 fΩ m² in r²SCAN. In r²SCAN and PBEsol and LAK this cell or the clean one lacks the second, refined self-consistent run, so their difference is less sure.", "r²SCAN": 0.047, "PBEsol": 0.028, "LAK": 0.066}, {"member": "C", "note": "The clean boundary has 0.851 fΩ m² in r²SCAN. In r²SCAN and PBEsol and LAK this cell or the clean one lacks the second, refined self-consistent run, so their difference is less sure.", "r²SCAN": 0.039, "PBEsol": 0.023, "LAK": 0.056}, {"member": "Cl", "note": "The clean boundary has 0.851 fΩ m² in r²SCAN. From its start at the searched site the grains slid by 0.5 Å, and neighbours' distances changed by up to 0.8 Å. So the boundary has changed its form, and the added resistance includes that. In r²SCAN and PBEsol and LAK this cell or the clean one lacks the second, refined self-consistent run, so their difference is less sure.", "r²SCAN": 0.494, "PBEsol": 0.444, "LAK": 0.542}, {"member": "Cu", "note": "The clean boundary has 0.851 fΩ m² in r²SCAN. In r²SCAN and PBEsol and LAK this cell or the clean one lacks the second, refined self-consistent run, so their difference is less sure.", "r²SCAN": -0.112, "PBEsol": -0.108, "LAK": -0.126}, {"member": "F", "note": "The clean boundary has 0.851 fΩ m² in r²SCAN. From its start at the searched site the grains slid by 0.5 Å, and neighbours' distances changed by up to 1.1 Å. So the boundary has changed its form, and the added resistance includes that. In r²SCAN and PBEsol and LAK this cell or the clean one lacks the second, refined self-consistent run, so their difference is less sure.", "r²SCAN": 0.077, "PBEsol": 0.095, "LAK": 0.051}, {"member": "H", "note": "The clean boundary has 0.851 fΩ m² in r²SCAN. In r²SCAN and PBEsol and LAK this cell or the clean one lacks the second, refined self-consistent run, so their difference is less sure.", "r²SCAN": -0.037, "PBEsol": -0.03, "LAK": -0.046}, {"member": "Mg", "note": "The clean boundary has 0.851 fΩ m² in r²SCAN. In r²SCAN and PBEsol and LAK this cell or the clean one lacks the second, refined self-consistent run, so their difference is less sure.", "r²SCAN": 0.019, "PBEsol": 0.039, "LAK": -0.009}, {"member": "Mn", "r²SCAN": -0.1, "PBEsol": -0.161, "LDA": -0.157}, {"member": "N", "note": "The clean boundary has 0.851 fΩ m² in r²SCAN. In r²SCAN and PBEsol and LAK this cell or the clean one lacks the second, refined self-consistent run, so their difference is less sure. An atom moved by 0.4 Å in the last relaxation, so this form differs from the bicrystal's.", "r²SCAN": 0.133, "PBEsol": 0.125, "LAK": 0.14}, {"member": "Ni", "note": "The clean boundary has 0.851 fΩ m² in r²SCAN. In r²SCAN and PBEsol and LAK this cell or the clean one lacks the second, refined self-consistent run, so their difference is less sure.", "r²SCAN": -0.104, "PBEsol": -0.107, "LAK": -0.105}, {"member": "O", "note": "The clean boundary has 0.851 fΩ m² in r²SCAN. In r²SCAN and PBEsol and LAK this cell or the clean one lacks the second, refined self-consistent run, so their difference is less sure.", "r²SCAN": 0.181, "PBEsol": 0.187, "LAK": 0.169}, {"member": "P", "note": "The clean boundary has 0.851 fΩ m² in r²SCAN. In r²SCAN and PBEsol and LAK this cell or the clean one lacks the second, refined self-consistent run, so their difference is less sure.", "r²SCAN": 0.165, "PBEsol": 0.138, "LAK": 0.187}, {"member": "S", "note": "The clean boundary has 0.851 fΩ m² in r²SCAN. From its start at the searched site the grains slid by 0.4 Å, and neighbours' distances changed by up to 0.9 Å. So the boundary has changed its form, and the added resistance includes that. In r²SCAN and PBEsol and LAK this cell or the clean one lacks the second, refined self-consistent run, so their difference is less sure.", "r²SCAN": 0.33, "PBEsol": 0.323, "LAK": 0.329}, {"member": "Si", "note": "The clean boundary has 0.851 fΩ m² in r²SCAN. In r²SCAN and PBEsol and LAK this cell or the clean one lacks the second, refined self-consistent run, so their difference is less sure. An atom moved by 0.2 Å in the last relaxation, so this form differs from the bicrystal's.", "r²SCAN": 0.129, "PBEsol": 0.114, "LAK": 0.141}, {"member": "Sn", "note": "The clean boundary has 0.851 fΩ m² in r²SCAN. From its start at the searched site the grains slid by 0.4 Å, and neighbours' distances changed by up to 0.2 Å. So the boundary has changed its form, and the added resistance includes that. In r²SCAN and PBEsol and LAK this cell or the clean one lacks the second, refined self-consistent run, so their difference is less sure.", "r²SCAN": 0.235, "PBEsol": 0.22, "LAK": 0.25}, {"member": "Ta", "note": "The clean boundary has 0.851 fΩ m² in r²SCAN. In r²SCAN and PBEsol and LAK this cell or the clean one lacks the second, refined self-consistent run, so their difference is less sure.", "r²SCAN": -0.127, "PBEsol": -0.126, "LAK": -0.135}, {"member": "Ti", "note": "The clean boundary has 0.851 fΩ m² in r²SCAN. In r²SCAN and PBEsol and LAK this cell or the clean one lacks the second, refined self-consistent run, so their difference is less sure.", "r²SCAN": -0.113, "PBEsol": -0.111, "LAK": -0.13}, {"member": "W", "note": "The clean boundary has 0.851 fΩ m² in r²SCAN. In r²SCAN the guest hardly binds to this boundary, if at all, so it wouldn't gather there. Its site lies 3.8 Å from the plane, inside a grain. In r²SCAN and PBEsol and LAK this cell or the clean one lacks the second, refined self-consistent run, so their difference is less sure.", "r²SCAN": 0.01, "PBEsol": 0.009, "LAK": 0.013}, {"member": "Zn", "note": "The clean boundary has 0.851 fΩ m² in r²SCAN. From its start at the searched site the grains slid by 0.1 Å, and neighbours' distances changed by up to 0.6 Å. So the boundary has changed its form, and the added resistance includes that. In r²SCAN and PBEsol and LAK this cell or the clean one lacks the second, refined self-consistent run, so their difference is less sure. An atom moved by 0.3 Å in the last relaxation, so this form differs from the bicrystal's.", "r²SCAN": -0.065, "PBEsol": -0.06, "LAK": -0.078}], "agreement": {"margin": 0.026, "PBEsol against r²SCAN": {"on_each_member's_sign": {"agree": 18, "disagree": 0, "too_close_to_tell": 3}, "on_each_pair's_order": {"agree": 183, "disagree": 1, "too_close_to_tell": 26}, "mean_difference": -0.00643, "mean_absolute_difference_as_percent_of_the_mean_size": 11.7, "mean_absolute_difference_in_changes_between_members_as_percent_of_their_mean_size": 12.7}, "LAK against r²SCAN": {"on_each_member's_sign": {"agree": 18, "disagree": 0, "too_close_to_tell": 2}, "on_each_pair's_order": {"agree": 170, "disagree": 0, "too_close_to_tell": 20}, "mean_difference": -0.0006, "mean_absolute_difference_as_percent_of_the_mean_size": 11.7, "mean_absolute_difference_in_changes_between_members_as_percent_of_their_mean_size": 12.2}}}]}